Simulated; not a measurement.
{"formula": "C3H9NO3S", "space_group": "P2_12_12_1", "property": "spin–orbit splittings at the band edges", "method": {"name": "r²SCAN with spin–orbit coupling", "program": "dft", "known_error": "In our tests on 11 semiconductors with no atom heavier than tellurium, r²SCAN's split-off energies were typically 5% under the measured ones (in Carrier and Wei, arXiv:cond-mat/0403409), while its gaps are usually too narrow, and its spin splittings have had only one test against measurement (Sakano et al., arXiv:1205.3005)."}, "notes": ["The bands, and so the gap, were made self-consistent with spin–orbit coupling, with no atom moved.", "Coordinates of k are in the reciprocal axes of the conventional cell.", "The remaining notes are on the crystal's structure and ground state.", "In a crystal of molecules, the gap in r²SCAN+rVV10 was typically 35 to 45% narrower than by G₀W₀ in our tests."], "values": {"r²SCAN_gap_without_the_coupling_eV": 6.47, "r²SCAN_gap_with_the_coupling_eV": 6.47, "valence_top_at": "Γ", "conduction_bottom_at": "near k = (0, 0.25, 0)", "valence_spin_splitting_meV": 0, "valence_spin_splitting_coefficient_α_eV_Å": "under 0.05", "conduction_spin_splitting_meV": 0}, "structure": {"cell": {"a": 5.338, "b": 8.867, "c": 11.828}, "sites": [["C", "4a", 0.1821, 0.1436, 0.0979], ["C", "4a", 0.1889, 0.8678, 0.0609], ["C", "4a", 0.2082, 0.7363, 0.6741], ["H", "4a", -0.0174, 0.13, 0.1132], ["H", "4a", -0.0073, 0.8612, 0.0847], ["H", "4a", 0.0067, 0.7215, 0.6619], ["H", "4a", 0.011, 0.9964, 0.6005], ["H", "4a", 0.2149, 0.0254, 0.7083], ["H", "4a", 0.2035, 0.8896, 0.9706], ["H", "4a", 0.2149, 0.1677, 0.0088], ["H", "4a", 0.2146, 0.2354, 0.585], ["H", "4a", 0.2431, 0.7631, 0.763], ["O", "4a", 0.1206, 0.9219, 0.3323], ["O", "4a", 0.2022, 0.4784, 0.0294], ["O", "4a", 0.2335, 0.4538, 0.728], ["N", "4a", 0.1967, 0.0041, 0.6226], ["S", "4a", 0.1497, 0.4427, 0.148]], "relaxed_in": "r²SCAN+rVV10", "starting_structure": "a measured one from the Crystallography Open Database"}, "ground_state": {"method": "r²SCAN+rVV10", "program": "dft", "energy_above_hull_meV_per_atom": 128, "magnetic_order": "none"}, "notes_on_the_results": {"notes": ["Without the coupling, neither edge is a threefold level that lies clear of the other bands, so no split-off energy is given.", "Spins at the valence edge: the band's two branches lie within 1 meV of each other. Near Γ they have no splitting that is linear in k, or one with a coefficient under 0.05 eV Å.", "Spins at the conduction edge: the band's two branches lie within 1 meV of each other. The edge lies 0.177 Å⁻¹ from Γ, where time reversal makes them meet, and 19 meV lower than the band there. That is more than the splitting, so the edge has been moved by something else, and no linear coefficient describes it.", "The remaining notes are on the crystal's structure and ground state.", "Its volume ends 6% smaller than in the measured structure from which it began. The calculation leaves out thermal and zero-point expansion."]}, "run_times": {"this_property": ["r²SCAN single point, 2 runs (68 atoms): 17 s (90 k-points) and 20 s (24 k-points) on 16 vCPUs (Intel Xeon).", "r²SCAN single point with band energies, 2 runs (68 atoms, 24 k-points): 19 s (bands at 43 k-points) and 25 s (bands at 19 k-points) on 16 vCPUs.", "r²SCAN+SOC single point with band energies (68 atoms, 24 k-points, with a search for the band edges over many further k-points): 3.3 min on 16 vCPUs (Intel Xeon).", "Together these used 74 vCPU-minutes."]}}